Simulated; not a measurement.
{"formula": "Rb3V3O8", "space_group": "P-3m1", "property": "refractive index and optical absorption", "method": {"name": "r²SCAN+U by independent particles, moved to HSE06's gap, without excitons, local fields, phonons or spin–orbit coupling", "program": "dft", "known_error": "We have no test on magnets, and in our tests on 54 other crystals with direct gaps over 1.2 eV, it missed the refractive index measured below the gap by 3% on average."}, "notes": ["In a magnet one shift for all transitions is crude, and those within an ion's own shell, which colour many such crystals, are missing.", "The onsets share the error of HSE06's gap. In our tests on seven magnetic oxides of Ti or V, HSE06's gap was 0.9 to 2.2 eV wider than the measured one.", "The remaining notes are on the crystal's structure and ground state.", "In our tests on oxides, the gap in r²SCAN with a U missed measured ones by 0.5 eV on average, and was about as often too wide as too narrow.", "r²SCAN+U can choose the wrong magnetic order, or give one to a crystal that really has none."], "caution": "Some of these results are doubtful; see the notes after them.", "structure": {"cell": {"a": 5.727, "c": 7.773}, "sites": [["Rb", "1a", 0, 0, 0], ["Rb", "2d", "1/3", "2/3", 0.2869], ["V", "1b", 0, 0, 0.5], ["V", "2d", "1/3", "2/3", 0.7206], ["O", "2d", "1/3", "2/3", 0.9334], ["O", "6i", 0.1675, 0.8325, 0.6488]], "relaxed_in": "r²SCAN+U (U = 1 eV on V)", "starting_structure": "a guess, made by putting other elements into another crystal's structure, and relaxing or resizing it with learned potentials"}, "values": {"refractive_index_at_long_wavelengths": 1.95, "electronic_permittivity": 3.78, "refractive_index_at_589_nm": 2.01, "refractive_index_at_589_nm_by_polarisation": {"across c": 2.02, "along c": 1.99}, "birefringence_at_long_wavelengths": 0.014, "birefringence_at_589_nm": 0.034, "abbe_number": 17, "onset_of_direct_absorption_at_1_per_μm_eV": 2.97, "onset_above_band_gap_eV": 0.13, "onset_of_direct_absorption_at_10_per_μm_eV": 3.74, "direct_absorption_at_589_nm_per_μm": 0, "efficiency_of_an_ideal_solar_cell_0.5_μm_thick_by_direct_absorption_percent": 3.0}, "ground_state": {"method": "r²SCAN+U", "program": "dft", "energy_above_hull_meV_per_atom": 0, "magnetic_order": "antiferromagnetic"}, "notes_on_the_results": {"notes": ["Every transition is moved up by 1.41 eV, which makes the least direct gap 2.85 eV, as in HSE06. That is also its band gap, to within 0.02 eV.", "The transition across r²SCAN+U's least direct gap is forbidden or nearly so: its Kane energy 2|p|²/m is under 0.01 eV. The first transition at that point whose mean Kane energy is 1 eV or more lies 2.83 eV higher.", "Some polarisation reaches 1 per μm at 2.87 eV, but from 3.23 to 3.55 eV none does, and only at 3.75 eV do they all. By axis, it is first reached at 2.90 eV across c and 3.75 eV along c. In between, the strongest absorption falls back to 0.00 per μm, at 3.42 eV.", "Up to 10 eV, the mean ε₂, smoothed by 0.1 eV, has 5 peaks, of which the lowest in energy and the most prominent are 2.2 at 3.9 eV, 4.5 at 5.9 eV, 3.9 at 6.9 eV and 4.6 at 9.5 eV.", "Sunlight (AM1.5G) offers 2.8 mA/cm² above the band gap of 2.84 eV, of which a film 500 nm thick on a mirror, with no reflection at its front, absorbs 1.3. With only the radiative loss of a perfect absorber with that gap, a film's efficiency would be 3.0%.", "The order of its spins splits polarisations that the given structure makes alike, so the spread of the onsets is unsure, and the birefringence may owe something to that order.", "A weaker band lies below the main absorption, and the onset at 1 per μm may be either's."]}, "run_times": {"this_property": ["HSE06 single point with band energies (28 atoms, 30 k-points, bands at 7 k-points, spin-polarised): 3.4 min on 16 vCPUs (Intel Xeon).", "r²SCAN+U single point with independent-particle optics (28 atoms, 144 k-points, 235 bands, k·p interpolation between the k-points, spin-polarised): 3.0 min on 16 vCPUs (Intel Xeon).", "r²SCAN+U single point with independent-particle optics (28 atoms, 144 k-points, 1 k-point for the optics, 67 empty bands, spin-polarised): 96 s on 16 vCPUs (Intel Xeon).", "Together these used 2.1 vCPU-hours."]}}